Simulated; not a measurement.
{"material": "Hf on AlGaSb₂(001)", "family": "semiconductors under one contact", "design": {"semiconductor": "AlGaSb2", "face": "(001)", "contact": "Hf"}, "name": "Hf on AlGaSb₂(001)", "semiconductor": "AlGaSb2", "semiconductor_face": "(001)", "contact": "Hf", "contact_structure": "hcp", "contact_space_group": "P6_3/mmc", "spin": "none, so any magnetic order is left out", "terminating_element": null, "segregated_element": null, "method": "Periodic cells of alternating semiconductor and contact, each with two interfaces and its own orientation of the contact, which takes the strain. The learned potential PET-MAD chose each cell's endings and arrangement. Our DFT code then relaxed all but the semiconductor's middle in r²SCAN (with that build's own PAW datasets, at 480 eV). That build's own runs of the bulk crystals set its energies and levels against tables of the crystals' lattices, energies of formation and HSE06 band edges. Those tables and the comparison with measurements were made beforehand, with older builds of our DFT code. A barrier joins r²SCAN's Fermi level to the bulk's HSE06 band edges through the electrostatic potential in that middle, with spin–orbit coupling in the valence edge. It and the interface energy are means of the cell's two interfaces. The interface energy is against the bulk semiconductor and the strained contact, whose strain energy is the learned potential's, at the chemical potentials given, which are in the middle of any range that is left free, and against the pure element for any added atoms. That with no reservoir has each cell at the potentials that favour it least, of those that the two crystals allow with the difference between the two mixed elements held as given. A relaxation has settled once its forces are under 0.12 eV/Å and the next step promises under 0.03 eV, or once they are under 0.35 eV/Å and two steps have gained under 0.03 eV.", "check_against_measurements": {"summary": "The calculated electron barriers were compared with 84 published values, for cleanly laid metals and a few silicides on 16 semiconductors, and their difference between two semiconductors under one contact was 0.42 eV off (root mean square), or 0.38 eV without two partly finished cases. Diamond, SiC, GaN and ZnO were then set aside, as their barriers had been 0.6 to 1.2 eV off in separate checks of changing the contact, and on the other eleven it was 0.30 eV off, against 0.58 eV for predicting none, with barriers that were 0.16 eV too low on average, and nearly 0.4 eV on ZnS, ZnTe and CdTe. The difference between two contacts on one III–V crystal was worse than predicting none, and so was that between two nitrides or other such compounds on Si or Ge. On Ge, counting a later comparison, six of the seven contacts that were calculated under 0.35 eV measure 0.49 to 0.60. The ordered alloys, InAs, GaSb, AlSb, AlP, BP, BAs, BeTe, CdSe, the polar faces of CdS, compound contacts on any of these but Si and Ge, hole barriers, interface energies and the effect of changing the face are unchecked.", "properties": {"electron barrier": {"bar": "missed, with an error in a change of 0.42 eV, against a bar of 0.40 and 1.50 for predicting no change, once two partly finished cases are counted", "least_change_taken_as_resolved": "0.45 eV"}}, "failed": {"a barrier's change between two contacts on one III–V crystal": "an error in a change of 0.22 eV, against a bar of 0.40 and 0.17 for predicting no change", "a barrier's change between two nitrides or other such compounds on Si or Ge": "an error in a change of 0.36 eV, against a bar of 0.40 and 0.26 for predicting no change"}}, "notes": ["every interface is clean and at 0 K; the search lets the outer 3 to 4 Å of each crystal mix, which for a reactive metal can take up most or all of the contact, as that may be only 11 Å thick", "the search is short and can miss the lowest arrangement, and the barriers have no image lowering or band bending", "the k-mesh is shifted to leave out the zone's centre, so states at a band's very edge aren't sampled; a negative barrier means that the Fermi level lies in the band, and its size is rough", "VASP supplied the band edges' small steps from the k-mesh to the true extrema, and the spin–orbit shift", "the two mixed elements' chemical potentials differ as the energies of formation of AlSb and GaSb do, or as nearly as the contact allows", "AlGaSb₂ is an ordered crystal, which stands for the alloy with equal parts", "a parent compound's calculated gap is 0.2 to 0.4 eV too narrow, so this crystal's is probably narrower than the real alloy's"], "caution": "Some of these results are doubtful; see the notes after them.", "electron_barrier_eV": 0.46, "hole_barrier_eV": 0.39, "hse06_band_gap_eV": 0.85, "interface_energy_J_per_m2": 0.16, "interface_energy_with_no_reservoir_J_per_m2": 0.22, "values_are": "means over the cells", "cells_without_a_result": 0, "barrier_standard_error_eV": 0.07, "barrier_standard_error_is": "from the 0.14 eV by which such a contact's cells usually scatter", "chemical_potentials_against_the_elements_eV": {"Al": -0.3, "Ga": -0.23, "Sb": -0.23, "Hf": 0.0}, "cells": [{"contact_face": "(10-11)", "contact_strains_percent": [4.4, -1.2], "area_angstrom2": 57.0, "formula": "Al12Ga12Hf38Sb27", "electron_barrier_eV": 0.35, "hole_barrier_eV": 0.49, "interface_energy_J_per_m2": -0.0, "k_mesh": [4, 4, 1], "largest_force_eV_per_angstrom": 0.09, "relaxation_settled": true, "thickest_mixed_layer_angstrom": 2.8, "contact_atoms": 38, "contact_atoms_over_3.6_angstrom_from_the_semiconductors": 16, "structure_from_the_learned_potential": {"lattice_angstrom": [[4.358, 4.358, 0.0], [-8.716, 4.358, 0.0], [-4.346, -0.64, 40.006]], "species": ["Hf", "Hf", "Hf", "Hf", "Hf", "Hf", "Hf", "Hf", "Sb", "Hf", "Hf", "Hf", "Hf", "Sb", "Al", "Al", "Sb", "Hf", "Al", "Sb", "Sb", "Sb", "Ga", "Ga", "Ga", "Sb", "Sb", "Sb", "Al", "Al", "Al", "Sb", "Sb", "Sb", "Ga", "Ga", "Ga", "Sb", "Sb", "Sb", "Al", "Al", "Al", "Sb", "Sb", "Sb", "Ga", "Ga", "Ga", "Sb", "Sb", "Sb", "Al", "Al", "Al", "Sb", "Sb", "Sb", "Ga", "Hf", "Hf", "Ga", "Sb", "Hf", "Ga", "Hf", "Hf", "Sb", "Sb", "Hf", "Hf", "Hf", "Hf", "Hf", "Hf", "Hf", "Hf", "Hf", "Hf", "Hf", "Hf", "Hf", "Hf", "Hf", "Hf", "Hf", "Hf", "Hf", "Hf"], "cartesian_positions_angstrom": [[0.192, 3.578, -16.682], [-2.778, 5.0, -16.625], [-5.613, 6.574, -16.561], [-1.402, 0.936, -16.329], [-7.299, 3.88, -16.196], [-4.508, 2.332, -16.122], [-4.943, 4.65, -14.274], [-1.764, 3.164, -14.264], [0.924, 4.901, -14.1], [1.159, 1.941, -13.979], [-2.439, 6.328, -13.83], [-5.049, 8.185, -13.768], [-4.104, 2.594, -12.137], [-6.891, 4.213, -11.914], [-5.099, 6.277, -11.852], [-0.942, 1.675, -11.787], [-1.752, 4.449, -11.61], [1.25, 3.941, -11.393], [-2.147, 6.622, -10.106], [0.218, 2.159, -9.302], [-4.605, 6.503, -9.181], [-4.012, 2.149, -9.212], [-4.345, 4.324, -7.662], [0.002, 0.026, -7.714], [-0.027, 4.291, -7.723], [-6.537, 4.358, -6.152], [2.179, 4.358, -6.152], [-2.179, 4.358, -6.152], [-2.179, 6.537, -4.608], [-6.537, 6.537, -4.608], [-2.179, 2.179, -4.608], [-4.358, 2.179, -3.064], [-4.358, 6.537, -3.064], [0.0, 2.179, -3.064], [-4.358, 4.358, -1.532], [0.0, 0.0, -1.532], [0.0, 4.358, -1.532], [-6.537, 4.358, 0.0], [2.179, 4.358, 0.0], [-2.179, 4.358, 0.0], [-2.179, 6.537, 1.544], [-6.537, 6.537, 1.544], [-2.179, 2.179, 1.544], [-4.358, 2.179, 3.088], [-4.358, 6.537, 3.088], [0.0, 2.179, 3.088], [-4.358, 4.358, 4.62], [0.0, 0.0, 4.62], [0.0, 4.358, 4.62], [-6.537, 4.358, 6.152], [2.179, 4.358, 6.152], [-2.179, 4.358, 6.152], [-2.161, 6.516, 7.735], [-6.489, 6.532, 7.623], [-2.311, 2.205, 7.694], [0.009, 2.079, 9.085], [-4.407, 6.368, 9.187], [-4.377, 2.445, 9.442], [0.406, 4.261, 10.525], [-1.93, 1.791, 11.248], [-5.098, 4.587, 11.462], [0.96, 1.331, 11.688], [-2.029, 4.626, 11.73], [-3.454, 7.146, 11.744], [2.506, 3.402, 11.814], [-0.04, 3.432, 13.748], [-0.356, 0.341, 13.882], [-2.979, 1.744, 13.966], [-6.057, 3.244, 13.998], [-6.045, 6.24, 14.129], [-3.318, 4.727, 14.264], [-0.701, 5.708, 16.088], [-3.782, 7.18, 16.158], [2.15, 4.194, 16.202], [0.545, 1.587, 16.554], [-2.177, 3.031, 16.506], [-5.3, 4.504, 16.658], [0.048, 3.862, 18.568], [-2.824, 5.323, 18.491], [-5.781, 6.747, 18.628], [-1.538, 1.133, 18.948], [-4.417, 2.592, 18.933], [-7.388, 4.027, 18.994], [-2.054, 3.408, 20.943], [-4.974, 4.857, 20.991], [0.828, 1.96, 21.001], [0.706, 5.057, 21.324], [-2.231, 6.474, 21.366], [-5.144, 7.96, 21.425]]}, "structure_relaxed_in_r2scan": {"lattice_angstrom": [[4.358, 4.358, 0.0], [-8.716, 4.358, 0.0], [-4.431, -0.575, 40.005]], "species": ["Hf", "Hf", "Hf", "Hf", "Hf", "Hf", "Hf", "Hf", "Sb", "Hf", "Hf", "Hf", "Hf", "Sb", "Al", "Al", "Sb", "Hf", "Al", "Sb", "Sb", "Sb", "Ga", "Ga", "Ga", "Sb", "Sb", "Sb", "Al", "Al", "Al", "Sb", "Sb", "Sb", "Ga", "Ga", "Ga", "Sb", "Sb", "Sb", "Al", "Al", "Al", "Sb", "Sb", "Sb", "Ga", "Ga", "Ga", "Sb", "Sb", "Sb", "Al", "Al", "Al", "Sb", "Sb", "Sb", "Ga", "Hf", "Hf", "Ga", "Sb", "Hf", "Ga", "Hf", "Hf", "Sb", "Sb", "Hf", "Hf", "Hf", "Hf", "Hf", "Hf", "Hf", "Hf", "Hf", "Hf", "Hf", "Hf", "Hf", "Hf", "Hf", "Hf", "Hf", "Hf", "Hf", "Hf"], "cartesian_positions_angstrom": [[0.373, 3.496, -16.735], [-2.64, 4.992, -16.673], [-5.39, 6.551, -16.541], [-1.282, 0.901, -16.391], [-7.051, 3.887, -16.272], [-4.384, 2.278, -16.138], [-4.658, 4.56, -14.158], [-1.633, 3.196, -14.291], [1.047, 4.837, -14.202], [1.362, 1.862, -13.965], [-2.317, 6.454, -13.985], [-4.975, 8.205, -13.788], [-4.094, 2.338, -12.184], [-6.794, 4.154, -11.889], [-5.146, 6.386, -11.77], [-0.863, 1.677, -11.797], [-1.985, 4.455, -11.72], [1.177, 3.889, -11.502], [-1.998, 6.574, -10.053], [0.32, 2.189, -9.307], [-4.453, 6.494, -9.152], [-3.872, 2.16, -9.203], [-4.352, 4.298, -7.656], [-0.004, 0.039, -7.715], [-0.021, 4.32, -7.726], [-6.537, 4.358, -6.152], [2.179, 4.358, -6.152], [-2.179, 4.358, -6.152], [-2.179, 6.537, -4.608], [-6.537, 6.537, -4.608], [-2.179, 2.179, -4.608], [-4.358, 2.179, -3.064], [-4.358, 6.537, -3.064], [0.0, 2.179, -3.064], [-4.358, 4.358, -1.532], [0.0, 0.0, -1.532], [0.0, 4.358, -1.532], [-6.537, 4.358, 0.0], [2.179, 4.358, 0.0], [-2.179, 4.358, 0.0], [-2.179, 6.537, 1.544], [-6.537, 6.537, 1.544], [-2.179, 2.179, 1.544], [-4.358, 2.179, 3.088], [-4.358, 6.537, 3.088], [0.0, 2.179, 3.088], [-4.358, 4.358, 4.62], [0.0, 0.0, 4.62], [0.0, 4.358, 4.62], [-6.537, 4.358, 6.152], [2.179, 4.358, 6.152], [-2.179, 4.358, 6.152], [-2.218, 6.519, 7.752], [-6.493, 6.528, 7.647], [-2.308, 2.206, 7.688], [-0.009, 2.074, 9.088], [-4.433, 6.432, 9.266], [-4.386, 2.457, 9.384], [0.423, 4.286, 10.461], [-1.985, 1.831, 11.264], [-5.174, 4.54, 11.445], [0.928, 1.252, 11.622], [-2.004, 4.645, 11.74], [-3.524, 7.06, 11.93], [2.428, 3.396, 11.804], [-0.027, 3.43, 13.744], [-0.468, 0.409, 13.809], [-3.078, 1.745, 13.937], [-6.082, 3.311, 14.052], [-6.03, 6.275, 14.122], [-3.352, 4.643, 14.268], [-0.7, 5.754, 16.12], [-3.823, 7.211, 16.081], [2.125, 4.228, 16.19], [0.563, 1.586, 16.54], [-2.161, 3.023, 16.524], [-5.208, 4.509, 16.711], [0.072, 3.884, 18.548], [-2.778, 5.363, 18.466], [-5.774, 6.759, 18.592], [-1.451, 1.133, 18.925], [-4.301, 2.636, 18.926], [-7.324, 4.054, 18.971], [-1.984, 3.403, 20.917], [-4.922, 4.908, 20.958], [0.88, 1.995, 20.964], [0.813, 5.055, 21.304], [-2.102, 6.513, 21.329], [-5.066, 8.008, 21.374]]}}, {"contact_face": "(10-10)", "contact_strains_percent": [3.2, -2.2], "area_angstrom2": 114.0, "formula": "Al24Ga30Hf69Sb54", "electron_barrier_eV": 0.53, "hole_barrier_eV": 0.32, "interface_energy_J_per_m2": 0.23, "rough_electron_barriers_at_the_semiconductors_upper_and_lower_faces_from_the_field_in_its_middle_eV": [0.63, 0.43], "k_mesh": [4, 2, 1], "largest_force_eV_per_angstrom": 0.083, "relaxation_settled": true, "thickest_mixed_layer_angstrom": 3.4, "contact_atoms": 69, "contact_atoms_over_3.6_angstrom_from_the_semiconductors": 33, "structure_from_the_learned_potential": {"lattice_angstrom": [[4.358, 4.358, 0.0], [-13.075, 13.075, 0.0], [0.151, -2.119, 40.163]], "species": ["Hf", "Hf", "Hf", "Hf", "Hf", "Hf", "Hf", "Hf", "Hf", "Hf", "Hf", "Hf", "Hf", "Hf", "Ga", "Ga", "Ga", "Hf", "Hf", "Hf", "Hf", "Ga", "Ga", "Ga", "Sb", "Sb", "Sb", "Sb", "Hf", "Sb", "Sb", "Al", "Al", "Al", "Al", "Al", "Al", "Sb", "Sb", "Sb", "Sb", "Sb", "Sb", "Ga", "Ga", "Ga", "Ga", "Ga", "Ga", "Sb", "Sb", "Sb", "Sb", "Sb", "Sb", "Al", "Al", "Al", "Al", "Al", "Al", "Sb", "Sb", "Sb", "Sb", "Sb", "Sb", "Ga", "Ga", "Ga", "Ga", "Ga", "Ga", "Sb", "Sb", "Sb", "Sb", "Sb", "Sb", "Al", "Al", "Al", "Al", "Al", "Al", "Sb", "Sb", "Sb", "Sb", "Sb", "Sb", "Ga", "Ga", "Ga", "Ga", "Ga", "Ga", "Sb", "Sb", "Sb", "Sb", "Sb", "Sb", "Al", "Al", "Al", "Al", "Al", "Al", "Sb", "Sb", "Sb", "Sb", "Sb", "Sb", "Ga", "Ga", "Ga", "Ga", "Ga", "Sb", "Hf", "Hf", "Sb", "Hf", "Sb", "Sb", "Hf", "Sb", "Hf", "Sb", "Hf", "Hf", "Hf", "Hf", "Hf", "Hf", "Hf", "Hf", "Hf", "Hf", "Ga", "Hf", "Hf", "Hf", "Hf", "Hf", "Hf", "Hf", "Hf", "Hf", "Hf", "Hf", "Hf", "Hf", "Hf", "Hf", "Hf", "Hf", "Hf", "Hf", "Hf", "Hf", "Hf", "Hf", "Hf", "Hf", "Hf", "Hf", "Hf", "Hf", "Hf", "Hf", "Hf", "Hf", "Hf", "Hf"], "cartesian_positions_angstrom": [[-9.098, 16.051, -17.239], [-10.352, 11.147, -17.218], [-7.218, 10.504, -17.135], [-4.201, 9.876, -17.0], [-1.117, 9.202, -16.993], [0.9, 3.531, -17.02], [-2.349, 4.224, -16.95], [-4.897, 7.412, -15.233], [1.421, 5.953, -15.24], [-1.768, 6.751, -15.055], [-9.588, 13.682, -15.293], [-6.556, 13.116, -15.32], [0.34, 0.872, -15.383], [-3.514, 12.448, -15.165], [-7.316, 15.76, -14.778], [-8.704, 10.861, -14.871], [-2.672, 9.653, -14.618], [-0.764, 3.733, -14.462], [2.031, 2.989, -14.023], [-3.925, 4.527, -14.326], [-5.778, 10.44, -14.247], [0.487, 5.487, -12.676], [-3.699, 6.949, -12.774], [-11.132, 13.303, -12.856], [-8.284, 12.439, -12.752], [3.493, 5.362, -12.774], [-5.073, 12.836, -12.62], [-6.228, 8.257, -12.474], [-8.677, 15.368, -12.43], [-1.588, 8.654, -12.191], [-2.088, 4.548, -11.984], [-10.457, 10.901, -11.371], [-6.388, 10.782, -11.085], [1.949, 2.34, -11.021], [-2.378, 2.199, -10.753], [-2.169, 10.751, -10.611], [-2.169, 6.663, -10.439], [-8.713, 15.259, -9.479], [-8.603, 10.862, -9.384], [-4.415, 10.85, -9.246], [-0.075, 2.183, -9.263], [-4.397, 6.569, -9.053], [0.012, 6.554, -8.984], [-4.362, 13.101, -7.741], [-8.709, 13.084, -7.817], [0.007, 8.744, -7.577], [-4.37, 8.774, -7.619], [0.009, -0.053, -7.772], [-0.003, 4.277, -7.638], [-6.537, 13.075, -6.152], [-10.896, 13.075, -6.152], [-2.179, 8.716, -6.152], [-6.537, 8.716, -6.152], [2.179, 4.358, -6.152], [-2.179, 4.358, -6.152], [-6.537, 10.896, -4.608], [-6.537, 15.254, -4.608], [-2.179, 6.537, -4.608], [-2.179, 10.896, -4.608], [2.179, 2.179, -4.608], [2.179, 6.537, -4.608], [-4.358, 10.896, -3.064], [-8.716, 10.896, -3.064], [-0.0, 6.537, -3.064], [-4.358, 6.537, -3.064], [-8.716, 15.254, -3.064], [0.0, 2.179, -3.064], [-4.358, 13.075, -1.532], [-8.716, 13.075, -1.532], [-0.0, 8.716, -1.532], [-4.358, 8.716, -1.532], [0.0, 0.0, -1.532], [0.0, 4.358, -1.532], [-6.537, 13.075, 0.0], [-10.896, 13.075, 0.0], [-2.179, 8.716, 0.0], [-6.537, 8.716, 0.0], [2.179, 4.358, 0.0], [-2.179, 4.358, 0.0], [-6.537, 10.896, 1.544], [-6.537, 15.254, 1.544], [-2.179, 6.537, 1.544], [-2.179, 10.896, 1.544], [2.179, 2.179, 1.544], [2.179, 6.537, 1.544], [-4.358, 10.896, 3.088], [-8.716, 10.896, 3.088], [-0.0, 6.537, 3.088], [-4.358, 6.537, 3.088], [-8.716, 15.254, 3.088], [0.0, 2.179, 3.088], [-4.358, 13.075, 4.62], [-8.716, 13.075, 4.62], [-0.0, 8.716, 4.62], [-4.358, 8.716, 4.62], [0.0, 0.0, 4.62], [0.0, 4.358, 4.62], [-6.537, 13.075, 6.152], [-10.896, 13.075, 6.152], [-2.179, 8.716, 6.152], [-6.537, 8.716, 6.152], [2.179, 4.358, 6.152], [-2.179, 4.358, 6.152], [-6.493, 10.905, 7.66], [-6.563, 15.22, 7.692], [-2.16, 6.572, 7.77], [-2.278, 10.885, 7.743], [2.269, 2.145, 7.708], [2.175, 6.539, 7.722], [-4.437, 11.672, 9.07], [-8.693, 11.402, 9.048], [-8.678, 14.467, 9.189], [-4.398, 6.677, 9.195], [0.035, 2.35, 9.251], [0.072, 6.691, 9.385], [4.22, 4.301, 10.323], [-1.098, 4.521, 10.746], [-3.614, 4.684, 10.957], [-4.95, 10.612, 11.415], [-8.355, 10.827, 11.608], [-1.91, 8.387, 11.898], [-8.679, 15.207, 12.01], [-4.551, 7.455, 11.953], [-11.011, 13.394, 12.052], [0.116, 2.555, 12.35], [-7.184, 8.266, 12.288], [-6.31, 13.509, 12.331], [0.339, 6.435, 12.529], [2.448, 4.42, 12.59], [-6.56, 10.837, 13.781], [-1.594, 4.485, 13.825], [-3.337, 10.1, 13.811], [-4.532, 5.044, 13.883], [-9.736, 11.654, 13.971], [-8.307, 16.947, 14.389], [-10.832, 15.071, 14.673], [-2.369, 7.22, 14.662], [-4.447, 13.059, 14.741], [-5.454, 7.909, 14.801], [-7.706, 13.985, 14.835], [-1.324, 1.793, 15.011], [0.393, 6.953, 15.262], [0.164, 4.357, 16.343], [-8.01, 11.203, 16.505], [-4.91, 10.532, 16.493], [-1.812, 9.82, 16.555], [-2.964, 4.889, 16.66], [-11.071, 11.843, 16.736], [3.12, 3.748, 16.934], [-5.874, 13.36, 17.472], [-7.119, 8.329, 17.445], [-9.026, 14.027, 17.525], [-2.216, 2.145, 17.773], [0.825, 1.579, 17.457], [-0.954, 7.067, 17.679], [-3.997, 7.678, 17.517], [-6.441, 10.844, 19.302], [-3.341, 10.204, 19.318], [-9.537, 11.491, 19.348], [1.466, 3.988, 19.454], [-8.332, 16.476, 19.445], [-1.5, 4.612, 19.446], [-4.596, 5.212, 19.381], [-7.399, 13.658, 20.229], [-8.633, 8.662, 20.251], [-10.542, 14.298, 20.255], [0.622, 6.79, 20.466], [-0.623, 1.791, 20.412], [-2.481, 7.406, 20.393], [-5.54, 8.035, 20.302], [-7.968, 11.163, 22.081], [-4.894, 10.545, 22.115], [-11.094, 11.779, 22.075], [-0.022, 4.253, 22.284], [3.145, 3.665, 22.205], [-3.124, 4.917, 22.255], [-1.828, 9.912, 22.16]]}, "structure_relaxed_in_r2scan": {"lattice_angstrom": [[4.358, 4.358, 0.0], [-13.075, 13.075, 0.0], [0.171, -2.037, 40.149]], "species": ["Hf", "Hf", "Hf", "Hf", "Hf", "Hf", "Hf", "Hf", "Hf", "Hf", "Hf", "Hf", "Hf", "Hf", "Ga", "Ga", "Ga", "Hf", "Hf", "Hf", "Hf", "Ga", "Ga", "Ga", "Sb", "Sb", "Sb", "Sb", "Hf", "Sb", "Sb", "Al", "Al", "Al", "Al", "Al", "Al", "Sb", "Sb", "Sb", "Sb", "Sb", "Sb", "Ga", "Ga", "Ga", "Ga", "Ga", "Ga", "Sb", "Sb", "Sb", "Sb", "Sb", "Sb", "Al", "Al", "Al", "Al", "Al", "Al", "Sb", "Sb", "Sb", "Sb", "Sb", "Sb", "Ga", "Ga", "Ga", "Ga", "Ga", "Ga", "Sb", "Sb", "Sb", "Sb", "Sb", "Sb", "Al", "Al", "Al", "Al", "Al", "Al", "Sb", "Sb", "Sb", "Sb", "Sb", "Sb", "Ga", "Ga", "Ga", "Ga", "Ga", "Ga", "Sb", "Sb", "Sb", "Sb", "Sb", "Sb", "Al", "Al", "Al", "Al", "Al", "Al", "Sb", "Sb", "Sb", "Sb", "Sb", "Sb", "Ga", "Ga", "Ga", "Ga", "Ga", "Sb", "Hf", "Hf", "Sb", "Hf", "Sb", "Sb", "Hf", "Sb", "Hf", "Sb", "Hf", "Hf", "Hf", "Hf", "Hf", "Hf", "Hf", "Hf", "Hf", "Hf", "Ga", "Hf", "Hf", "Hf", "Hf", "Hf", "Hf", "Hf", "Hf", "Hf", "Hf", "Hf", "Hf", "Hf", "Hf", "Hf", "Hf", "Hf", "Hf", "Hf", "Hf", "Hf", "Hf", "Hf", "Hf", "Hf", "Hf", "Hf", "Hf", "Hf", "Hf", "Hf", "Hf", "Hf", "Hf", "Hf"], "cartesian_positions_angstrom": [[-9.17, 16.004, -17.244], [-10.409, 11.101, -17.243], [-7.267, 10.446, -17.127], [-4.292, 9.807, -16.933], [-1.189, 9.154, -16.96], [0.885, 3.466, -16.986], [-2.41, 4.161, -16.935], [-4.93, 7.316, -15.25], [1.49, 5.88, -15.26], [-1.827, 6.684, -15.154], [-9.534, 13.694, -15.282], [-6.504, 13.128, -15.323], [0.36, 0.799, -15.394], [-3.506, 12.442, -15.19], [-7.247, 15.748, -14.798], [-8.756, 10.847, -14.856], [-2.788, 9.682, -14.537], [-0.768, 3.731, -14.447], [2.014, 2.931, -13.982], [-3.942, 4.414, -14.289], [-5.88, 10.508, -14.096], [0.524, 5.403, -12.647], [-3.73, 6.847, -12.79], [-11.076, 13.282, -12.859], [-8.178, 12.468, -12.791], [3.574, 5.334, -12.786], [-5.024, 12.941, -12.612], [-6.242, 8.186, -12.536], [-8.598, 15.406, -12.499], [-1.674, 8.674, -12.209], [-2.054, 4.535, -11.973], [-10.506, 11.049, -11.245], [-6.351, 10.769, -11.092], [1.968, 2.288, -11.038], [-2.392, 2.167, -10.8], [-2.181, 10.744, -10.586], [-2.146, 6.667, -10.445], [-8.705, 15.263, -9.459], [-8.575, 10.901, -9.376], [-4.418, 10.884, -9.216], [-0.073, 2.188, -9.276], [-4.388, 6.587, -9.07], [0.03, 6.58, -8.976], [-4.363, 13.135, -7.722], [-8.707, 13.102, -7.791], [0.008, 8.77, -7.574], [-4.368, 8.779, -7.617], [0.007, -0.032, -7.766], [-0.002, 4.293, -7.64], [-6.537, 13.075, -6.152], [-10.896, 13.075, -6.152], [-2.179, 8.716, -6.152], [-6.537, 8.716, -6.152], [2.179, 4.358, -6.152], [-2.179, 4.358, -6.152], [-6.537, 10.896, -4.608], [-6.537, 15.254, -4.608], [-2.179, 6.537, -4.608], [-2.179, 10.896, -4.608], [2.179, 2.179, -4.608], [2.179, 6.537, -4.608], [-4.358, 10.896, -3.064], [-8.716, 10.896, -3.064], [0.0, 6.537, -3.064], [-4.358, 6.537, -3.064], [-8.716, 15.254, -3.064], [0.0, 2.179, -3.064], [-4.358, 13.075, -1.532], [-8.716, 13.075, -1.532], [0.0, 8.716, -1.532], [-4.358, 8.716, -1.532], [0.0, 0.0, -1.532], [0.0, 4.358, -1.532], [-6.537, 13.075, 0.0], [-10.896, 13.075, 0.0], [-2.179, 8.716, 0.0], [-6.537, 8.716, 0.0], [2.179, 4.358, 0.0], [-2.179, 4.358, 0.0], [-6.537, 10.896, 1.544], [-6.537, 15.254, 1.544], [-2.179, 6.537, 1.544], [-2.179, 10.896, 1.544], [2.179, 2.179, 1.544], [2.179, 6.537, 1.544], [-4.358, 10.896, 3.088], [-8.716, 10.896, 3.088], [0.0, 6.537, 3.088], [-4.358, 6.537, 3.088], [-8.716, 15.254, 3.088], [0.0, 2.179, 3.088], [-4.358, 13.075, 4.62], [-8.716, 13.075, 4.62], [0.0, 8.716, 4.62], [-4.358, 8.716, 4.62], [0.0, 0.0, 4.62], [0.0, 4.358, 4.62], [-6.537, 13.075, 6.152], [-10.896, 13.075, 6.152], [-2.179, 8.716, 6.152], [-6.537, 8.716, 6.152], [2.179, 4.358, 6.152], [-2.179, 4.358, 6.152], [-6.474, 10.906, 7.661], [-6.557, 15.218, 7.702], [-2.138, 6.574, 7.759], [-2.266, 10.882, 7.749], [2.266, 2.14, 7.717], [2.165, 6.544, 7.705], [-4.424, 11.649, 9.108], [-8.685, 11.396, 9.083], [-8.679, 14.411, 9.188], [-4.364, 6.672, 9.21], [0.014, 2.361, 9.233], [0.089, 6.754, 9.397], [4.158, 4.301, 10.283], [-0.968, 4.605, 10.71], [-3.514, 4.674, 11.019], [-4.905, 10.57, 11.442], [-8.409, 10.869, 11.68], [-1.935, 8.372, 11.863], [-8.708, 15.214, 11.988], [-4.588, 7.483, 11.927], [-11.069, 13.356, 11.993], [-0.018, 2.494, 12.333], [-7.219, 8.301, 12.284], [-6.358, 13.508, 12.328], [0.4, 6.497, 12.592], [2.369, 4.338, 12.611], [-6.521, 10.835, 13.804], [-1.593, 4.502, 13.845], [-3.294, 10.104, 13.804], [-4.543, 5.06, 13.826], [-9.75, 11.717, 13.982], [-8.367, 16.899, 14.344], [-10.84, 14.934, 14.68], [-2.321, 7.231, 14.643], [-4.46, 13.091, 14.726], [-5.428, 7.895, 14.794], [-7.705, 13.966, 14.858], [-1.296, 1.811, 15.017], [0.419, 6.955, 15.329], [0.138, 4.372, 16.423], [-8.014, 11.231, 16.522], [-4.896, 10.536, 16.482], [-1.795, 9.792, 16.547], [-2.976, 4.946, 16.685], [-11.064, 11.938, 16.681], [3.091, 3.764, 16.937], [-5.866, 13.376, 17.453], [-7.113, 8.351, 17.424], [-8.967, 14.068, 17.55], [-2.196, 2.192, 17.78], [0.861, 1.63, 17.51], [-0.951, 7.039, 17.739], [-4.028, 7.697, 17.545], [-6.444, 10.866, 19.28], [-3.344, 10.248, 19.284], [-9.562, 11.506, 19.319], [1.434, 4.027, 19.467], [-8.351, 16.515, 19.421], [-1.541, 4.624, 19.526], [-4.612, 5.242, 19.391], [-7.425, 13.677, 20.214], [-8.65, 8.684, 20.22], [-10.557, 14.332, 20.244], [0.576, 6.8, 20.512], [-0.643, 1.806, 20.43], [-2.515, 7.437, 20.386], [-5.547, 8.06, 20.3], [-7.991, 11.186, 22.024], [-4.906, 10.56, 22.076], [-11.107, 11.823, 22.032], [-0.047, 4.284, 22.318], [3.14, 3.726, 22.176], [-3.149, 4.947, 22.232], [-1.858, 9.917, 22.114]]}}, {"contact_face": "(10-10)", "contact_strains_percent": [1.6, -3.4], "area_angstrom2": 95.0, "formula": "Al20Ga20Hf55Sb44", "electron_barrier_eV": 0.42, "hole_barrier_eV": 0.42, "interface_energy_J_per_m2": 0.17, "rough_electron_barriers_at_the_semiconductors_upper_and_lower_faces_from_the_field_in_its_middle_eV": [0.22, 0.63], "k_mesh": [4, 4, 1], "largest_force_eV_per_angstrom": 0.06, "relaxation_settled": true, "thickest_mixed_layer_angstrom": 3.1, "contact_atoms": 55, "contact_atoms_over_3.6_angstrom_from_the_semiconductors": 22, "structure_from_the_learned_potential": {"lattice_angstrom": [[4.358, 8.716, 0.0], [-8.716, 4.358, 0.0], [1.985, -2.484, 37.53]], "species": ["Hf", "Hf", "Hf", "Hf", "Hf", "Hf", "Al", "Hf", "Hf", "Hf", "Hf", "Hf", "Hf", "Sb", "Sb", "Sb", "Hf", "Hf", "Sb", "Sb", "Al", "Al", "Sb", "Al", "Al", "Sb", "Sb", "Sb", "Sb", "Sb", "Ga", "Ga", "Ga", "Ga", "Ga", "Sb", "Sb", "Sb", "Sb", "Sb", "Al", "Al", "Al", "Al", "Al", "Sb", "Sb", "Sb", "Sb", "Sb", "Ga", "Ga", "Ga", "Ga", "Ga", "Sb", "Sb", "Sb", "Sb", "Sb", "Al", "Al", "Al", "Al", "Al", "Sb", "Sb", "Sb", "Sb", "Sb", "Ga", "Ga", "Ga", "Ga", "Ga", "Sb", "Sb", "Sb", "Sb", "Sb", "Al", "Al", "Al", "Al", "Al", "Sb", "Sb", "Sb", "Sb", "Sb", "Hf", "Hf", "Hf", "Ga", "Ga", "Ga", "Ga", "Hf", "Hf", "Sb", "Sb", "Sb", "Ga", "Hf", "Hf", "Hf", "Hf", "Hf", "Hf", "Hf", "Hf", "Hf", "Hf", "Hf", "Hf", "Hf", "Hf", "Hf", "Hf", "Hf", "Hf", "Hf", "Hf", "Hf", "Hf", "Hf", "Hf", "Hf", "Hf", "Hf", "Hf", "Hf", "Hf", "Hf", "Hf", "Hf", "Hf", "Hf", "Hf"], "cartesian_positions_angstrom": [[0.261, 4.799, -15.77], [-4.167, 6.935, -15.673], [1.59, 7.599, -15.563], [-2.553, 9.861, -15.543], [-5.564, 4.127, -15.548], [-1.119, 2.061, -15.539], [-7.765, 5.3, -14.084], [-6.531, 7.937, -13.836], [-1.895, 5.797, -13.781], [-3.343, 2.822, -13.698], [-4.666, 10.837, -13.644], [-0.668, 8.612, -13.276], [2.552, 8.978, -13.131], [-3.71, 8.103, -13.008], [-1.769, 11.335, -12.985], [1.043, 6.223, -12.973], [-5.261, 5.545, -12.408], [-0.408, 2.823, -12.364], [-7.99, 4.428, -11.533], [-2.655, 4.435, -11.346], [-1.818, 7.101, -10.908], [-2.616, 1.485, -10.862], [-6.693, 7.925, -10.752], [-1.944, 9.875, -10.631], [2.239, 7.402, -10.681], [-4.318, 6.552, -9.487], [-4.292, 10.746, -9.379], [-0.178, 2.28, -9.276], [0.135, 6.603, -9.158], [-0.048, 10.841, -9.041], [-4.36, 4.443, -7.725], [-4.388, 8.665, -7.716], [0.044, -0.079, -7.787], [-0.012, 4.414, -7.669], [-0.001, 8.682, -7.589], [-6.537, 4.358, -6.152], [2.179, 4.358, -6.152], [2.179, 8.716, -6.152], [-2.179, 4.358, -6.152], [-2.179, 8.716, -6.152], [-2.179, 10.896, -4.608], [-6.537, 6.537, -4.608], [2.179, 6.537, -4.608], [-2.179, 2.179, -4.608], [-2.179, 6.537, -4.608], [-4.358, 2.179, -3.064], [-4.358, 6.537, -3.064], [-4.358, 10.896, -3.064], [-0.0, 2.179, -3.064], [-0.0, 6.537, -3.064], [-4.358, 4.358, -1.532], [-4.358, 8.716, -1.532], [0.0, 0.0, -1.532], [-0.0, 4.358, -1.532], [-0.0, 8.716, -1.532], [-6.537, 4.358, 0.0], [2.179, 4.358, 0.0], [2.179, 8.716, 0.0], [-2.179, 4.358, 0.0], [-2.179, 8.716, 0.0], [-2.179, 10.896, 1.544], [-6.537, 6.537, 1.544], [2.179, 6.537, 1.544], [-2.179, 2.179, 1.544], [-2.179, 6.537, 1.544], [-4.358, 2.179, 3.088], [-4.358, 6.537, 3.088], [-4.358, 10.896, 3.088], [-0.0, 2.179, 3.088], [-0.0, 6.537, 3.088], [-4.358, 4.358, 4.62], [-4.358, 8.716, 4.62], [0.0, 0.0, 4.62], [-0.0, 4.358, 4.62], [-0.0, 8.716, 4.62], [-6.537, 4.358, 6.152], [2.179, 4.358, 6.152], [2.179, 8.716, 6.152], [-2.179, 4.358, 6.152], [-2.179, 8.716, 6.152], [-2.356, 10.904, 7.644], [-6.594, 6.496, 7.93], [2.331, 6.537, 7.645], [-2.371, 2.188, 7.584], [-2.104, 6.542, 7.665], [-0.143, 10.475, 9.011], [0.116, 6.125, 9.124], [-4.323, 11.078, 9.447], [-4.038, 6.384, 9.521], [-0.654, 2.118, 9.594], [1.766, 8.513, 10.015], [-6.766, 7.026, 10.745], [-1.65, 4.672, 10.904], [-4.606, 8.892, 10.999], [-7.573, 4.421, 11.018], [-0.693, 7.575, 11.267], [-3.322, 2.42, 11.246], [-4.059, 6.106, 12.432], [-1.207, 1.069, 12.509], [1.913, 6.997, 12.49], [-5.576, 3.065, 12.798], [0.205, 3.739, 12.914], [-2.845, 8.644, 13.148], [0.185, 9.28, 13.408], [-5.621, 8.607, 13.51], [-6.94, 5.647, 13.529], [-4.017, 11.405, 13.514], [-2.674, 3.62, 13.633], [-1.166, 6.368, 13.637], [2.211, 7.744, 15.337], [-3.614, 6.959, 15.421], [-0.632, 1.994, 15.428], [-2.056, 9.987, 15.449], [0.788, 4.868, 15.593], [-5.043, 4.144, 15.552], [-3.588, 12.536, 16.348], [0.86, 10.354, 16.318], [-4.927, 9.683, 16.302], [-0.637, 7.506, 16.412], [-6.436, 6.763, 16.398], [-2.093, 4.564, 16.453], [-1.382, 11.364, 18.199], [2.933, 9.185, 18.21], [-2.857, 8.486, 18.212], [1.555, 6.358, 18.234], [-4.298, 5.615, 18.26], [0.056, 3.378, 18.246], [-4.26, 11.054, 19.184], [0.046, 8.864, 19.277], [-5.742, 8.184, 19.146], [-1.354, 5.976, 19.151], [-7.227, 5.208, 19.111], [-2.838, 3.036, 19.142], [-2.213, 9.896, 21.152], [2.309, 7.757, 21.082], [-3.513, 7.055, 20.995], [0.733, 4.812, 21.016], [-5.029, 4.115, 20.913], [-0.702, 1.928, 21.038]]}, "structure_relaxed_in_r2scan": {"lattice_angstrom": [[4.358, 8.716, 0.0], [-8.716, 4.358, 0.0], [1.956, -2.474, 37.587]], "species": ["Hf", "Hf", "Hf", "Hf", "Hf", "Hf", "Al", "Hf", "Hf", "Hf", "Hf", "Hf", "Hf", "Sb", "Sb", "Sb", "Hf", "Hf", "Sb", "Sb", "Al", "Al", "Sb", "Al", "Al", "Sb", "Sb", "Sb", "Sb", "Sb", "Ga", "Ga", "Ga", "Ga", "Ga", "Sb", "Sb", "Sb", "Sb", "Sb", "Al", "Al", "Al", "Al", "Al", "Sb", "Sb", "Sb", "Sb", "Sb", "Ga", "Ga", "Ga", "Ga", "Ga", "Sb", "Sb", "Sb", "Sb", "Sb", "Al", "Al", "Al", "Al", "Al", "Sb", "Sb", "Sb", "Sb", "Sb", "Ga", "Ga", "Ga", "Ga", "Ga", "Sb", "Sb", "Sb", "Sb", "Sb", "Al", "Al", "Al", "Al", "Al", "Sb", "Sb", "Sb", "Sb", "Sb", "Hf", "Hf", "Hf", "Ga", "Ga", "Ga", "Ga", "Hf", "Hf", "Sb", "Sb", "Sb", "Ga", "Hf", "Hf", "Hf", "Hf", "Hf", "Hf", "Hf", "Hf", "Hf", "Hf", "Hf", "Hf", "Hf", "Hf", "Hf", "Hf", "Hf", "Hf", "Hf", "Hf", "Hf", "Hf", "Hf", "Hf", "Hf", "Hf", "Hf", "Hf", "Hf", "Hf", "Hf", "Hf", "Hf", "Hf", "Hf", "Hf"], "cartesian_positions_angstrom": [[0.27, 4.782, -15.791], [-4.173, 6.887, -15.69], [1.621, 7.607, -15.609], [-2.487, 9.849, -15.564], [-5.551, 4.117, -15.564], [-1.081, 2.061, -15.528], [-7.744, 5.256, -14.083], [-6.566, 7.934, -13.86], [-1.825, 5.801, -13.79], [-3.307, 2.795, -13.716], [-4.548, 10.872, -13.694], [-0.635, 8.656, -13.225], [2.596, 8.966, -13.118], [-3.699, 8.099, -13.083], [-1.707, 11.386, -12.949], [1.144, 6.272, -12.999], [-5.247, 5.61, -12.36], [-0.416, 2.837, -12.393], [-8.025, 4.471, -11.505], [-2.656, 4.465, -11.38], [-1.823, 7.103, -10.976], [-2.564, 1.514, -10.85], [-6.7, 7.979, -10.823], [-1.969, 9.866, -10.616], [2.241, 7.409, -10.664], [-4.282, 6.545, -9.463], [-4.294, 10.75, -9.368], [-0.197, 2.31, -9.292], [0.118, 6.612, -9.177], [-0.054, 10.851, -9.066], [-4.353, 4.446, -7.722], [-4.389, 8.656, -7.721], [0.04, -0.045, -7.795], [-0.004, 4.429, -7.666], [0.0, 8.691, -7.587], [-6.537, 4.358, -6.152], [2.179, 4.358, -6.152], [2.179, 8.716, -6.152], [-2.179, 4.358, -6.152], [-2.179, 8.716, -6.152], [-2.179, 10.896, -4.608], [-6.537, 6.537, -4.608], [2.179, 6.537, -4.608], [-2.179, 2.179, -4.608], [-2.179, 6.537, -4.608], [-4.358, 2.179, -3.064], [-4.358, 6.537, -3.064], [-4.358, 10.896, -3.064], [0.0, 2.179, -3.064], [0.0, 6.537, -3.064], [-4.358, 4.358, -1.532], [-4.358, 8.716, -1.532], [0.0, 0.0, -1.532], [0.0, 4.358, -1.532], [0.0, 8.716, -1.532], [-6.537, 4.358, 0.0], [2.179, 4.358, 0.0], [2.179, 8.716, 0.0], [-2.179, 4.358, 0.0], [-2.179, 8.716, 0.0], [-2.179, 10.896, 1.544], [-6.537, 6.537, 1.544], [2.179, 6.537, 1.544], [-2.179, 2.179, 1.544], [-2.179, 6.537, 1.544], [-4.358, 2.179, 3.088], [-4.358, 6.537, 3.088], [-4.358, 10.896, 3.088], [0.0, 2.179, 3.088], [0.0, 6.537, 3.088], [-4.358, 4.358, 4.62], [-4.358, 8.716, 4.62], [0.0, 0.0, 4.62], [0.0, 4.358, 4.62], [0.0, 8.716, 4.62], [-6.537, 4.358, 6.152], [2.179, 4.358, 6.152], [2.179, 8.716, 6.152], [-2.179, 4.358, 6.152], [-2.179, 8.716, 6.152], [-2.402, 10.906, 7.67], [-6.579, 6.527, 7.915], [2.335, 6.521, 7.656], [-2.39, 2.186, 7.603], [-2.113, 6.543, 7.669], [-0.175, 10.513, 9.042], [0.115, 6.116, 9.114], [-4.362, 11.073, 9.492], [-4.041, 6.373, 9.511], [-0.699, 2.058, 9.65], [1.649, 8.543, 10.05], [-6.796, 6.991, 10.727], [-1.648, 4.693, 10.888], [-4.587, 8.83, 10.975], [-7.487, 4.391, 11.065], [-0.79, 7.555, 11.26], [-3.277, 2.487, 11.259], [-4.005, 6.151, 12.38], [-1.178, 1.043, 12.552], [1.973, 7.021, 12.486], [-5.538, 3.151, 12.773], [0.221, 3.763, 12.87], [-2.833, 8.616, 13.106], [0.158, 9.31, 13.337], [-5.637, 8.689, 13.506], [-6.921, 5.71, 13.556], [-3.94, 11.429, 13.544], [-2.621, 3.645, 13.691], [-1.115, 6.369, 13.666], [2.168, 7.652, 15.317], [-3.645, 6.915, 15.345], [-0.637, 1.932, 15.418], [-2.099, 9.918, 15.459], [0.759, 4.778, 15.624], [-5.081, 4.064, 15.543], [-3.625, 12.461, 16.414], [0.846, 10.283, 16.325], [-4.999, 9.597, 16.398], [-0.662, 7.411, 16.486], [-6.45, 6.667, 16.461], [-2.147, 4.475, 16.5], [-1.379, 11.343, 18.212], [2.916, 9.164, 18.262], [-2.877, 8.437, 18.261], [1.548, 6.348, 18.312], [-4.291, 5.61, 18.303], [0.048, 3.332, 18.29], [-4.25, 11.039, 19.214], [0.031, 8.856, 19.292], [-5.764, 8.152, 19.169], [-1.366, 5.926, 19.173], [-7.241, 5.166, 19.129], [-2.849, 3.018, 19.156], [-2.213, 9.879, 21.195], [2.337, 7.774, 21.114], [-3.513, 7.039, 21.008], [0.718, 4.792, 21.034], [-5.051, 4.1, 20.923], [-0.706, 1.92, 21.051]]}}, {"contact_face": "(10-10)", "contact_strains_percent": [1.8, -3.7], "area_angstrom2": 95.0, "formula": "Al21Ga21Hf53Sb45", "electron_barrier_eV": 0.51, "hole_barrier_eV": 0.33, "interface_energy_J_per_m2": 0.26, "k_mesh": [4, 2, 1], "largest_force_eV_per_angstrom": 0.093, "relaxation_settled": true, "thickest_mixed_layer_angstrom": 2.0, "contact_atoms": 53, "contact_atoms_over_3.6_angstrom_from_the_semiconductors": 23, "structure_from_the_learned_potential": {"lattice_angstrom": [[4.358, 4.358, 0.0], [-13.075, 8.716, 0.0], [-0.95, 4.137, 37.857]], "species": ["Hf", "Hf", "Hf", "Hf", "Hf", "Hf", "Hf", "Hf", "Hf", "Hf", "Hf", "Hf", "Al", "Sb", "Sb", "Sb", "Hf", "Hf", "Sb", "Sb", "Al", "Al", "Al", "Al", "Al", "Sb", "Sb", "Sb", "Sb", "Sb", "Ga", "Ga", "Ga", "Ga", "Ga", "Sb", "Sb", "Sb", "Sb", "Sb", "Al", "Al", "Al", "Al", "Al", "Sb", "Sb", "Sb", "Sb", "Sb", "Ga", "Ga", "Ga", "Ga", "Ga", "Sb", "Sb", "Sb", "Sb", "Sb", "Al", "Al", "Al", "Al", "Al", "Sb", "Sb", "Sb", "Sb", "Sb", "Ga", "Ga", "Ga", "Ga", "Ga", "Sb", "Sb", "Sb", "Sb", "Sb", "Al", "Al", "Al", "Al", "Al", "Sb", "Sb", "Sb", "Sb", "Sb", "Ga", "Ga", "Ga", "Sb", "Ga", "Sb", "Sb", "Ga", "Hf", "Hf", "Sb", "Hf", "Sb", "Hf", "Hf", "Hf", "Hf", "Hf", "Hf", "Ga", "Hf", "Hf", "Hf", "Hf", "Hf", "Hf", "Hf", "Hf", "Hf", "Hf", "Hf", "Hf", "Hf", "Hf", "Hf", "Hf", "Hf", "Hf", "Hf", "Hf", "Hf", "Hf", "Hf", "Hf", "Hf", "Hf", "Hf", "Hf", "Hf", "Hf"], "cartesian_positions_angstrom": [[-4.958, 8.499, -15.629], [-7.123, 6.299, -15.59], [-10.723, 9.987, -15.482], [-1.302, 4.902, -15.456], [-8.6, 12.142, -15.484], [-3.533, 2.726, -15.386], [0.496, 3.092, -13.822], [2.671, 5.262, -13.781], [-8.912, 8.109, -13.774], [-6.724, 10.332, -13.78], [-3.193, 6.673, -13.697], [-5.475, 4.485, -13.422], [-6.015, 7.319, -13.12], [-4.002, 9.548, -12.959], [-11.832, 8.955, -12.856], [-2.461, 3.891, -12.752], [-0.227, 6.008, -12.443], [-9.444, 10.952, -12.419], [1.629, 3.952, -11.316], [-7.449, 8.818, -11.336], [-2.088, 7.61, -10.945], [-6.283, 11.34, -10.878], [-6.206, 5.963, -10.747], [-2.006, 2.086, -10.726], [-10.917, 9.59, -10.211], [0.001, 6.596, -9.354], [-8.665, 10.966, -9.3], [-4.113, 6.69, -9.297], [-8.528, 6.417, -9.246], [0.039, 2.118, -9.069], [-8.679, 8.66, -7.776], [-4.311, 4.457, -7.773], [-4.381, 8.714, -7.646], [-0.057, -0.059, -7.61], [-0.003, 4.44, -7.701], [-10.896, 8.716, -6.152], [-6.537, 4.358, -6.152], [-6.537, 8.716, -6.152], [2.179, 4.358, -6.152], [-2.179, 4.358, -6.152], [-6.537, 10.896, -4.608], [-2.179, 6.537, -4.608], [-6.537, 6.537, -4.608], [-10.896, 10.896, -4.608], [-2.179, 2.179, -4.608], [-8.716, 6.537, -3.064], [0.0, 6.537, -3.064], [-4.358, 6.537, -3.064], [-8.716, 10.896, -3.064], [-0.0, 2.179, -3.064], [-8.716, 8.716, -1.532], [-4.358, 4.358, -1.532], [-4.358, 8.716, -1.532], [0.0, 0.0, -1.532], [-0.0, 4.358, -1.532], [-10.896, 8.716, 0.0], [-6.537, 4.358, 0.0], [-6.537, 8.716, 0.0], [2.179, 4.358, 0.0], [-2.179, 4.358, 0.0], [-6.537, 10.896, 1.544], [-2.179, 6.537, 1.544], [-6.537, 6.537, 1.544], [-10.896, 10.896, 1.544], [-2.179, 2.179, 1.544], [-8.716, 6.537, 3.088], [0.0, 6.537, 3.088], [-4.358, 6.537, 3.088], [-8.716, 10.896, 3.088], [-0.0, 2.179, 3.088], [-8.716, 8.716, 4.62], [-4.358, 4.358, 4.62], [-4.358, 8.716, 4.62], [0.0, 0.0, 4.62], [-0.0, 4.358, 4.62], [-10.896, 8.716, 6.152], [-6.537, 4.358, 6.152], [-6.537, 8.716, 6.152], [2.179, 4.358, 6.152], [-2.179, 4.358, 6.152], [-6.451, 10.884, 7.691], [-2.162, 6.582, 7.669], [-6.575, 6.496, 7.712], [-10.889, 10.916, 7.657], [-2.237, 2.158, 7.751], [0.026, 2.202, 9.197], [-4.336, 6.385, 9.179], [-8.687, 10.84, 9.148], [-8.717, 6.601, 9.324], [-0.079, 6.53, 9.372], [-3.05, 4.313, 10.35], [-4.556, 8.56, 10.576], [-12.901, 8.681, 10.602], [-9.868, 9.222, 11.349], [-0.821, 3.615, 11.389], [1.764, 5.035, 11.488], [-6.492, 4.609, 11.543], [-7.183, 10.967, 11.978], [-8.756, 6.51, 12.342], [-0.394, 6.915, 12.452], [-6.219, 8.31, 12.927], [0.922, 1.424, 12.944], [-2.841, 4.992, 13.091], [-9.634, 12.066, 13.108], [0.297, 4.26, 13.953], [-3.448, 7.852, 13.973], [-1.894, 2.087, 13.979], [-8.871, 9.349, 14.05], [-5.624, 5.632, 14.058], [-6.948, 11.921, 14.331], [-5.24, 9.878, 15.438], [-1.536, 6.106, 15.677], [2.104, 2.466, 15.702], [-3.75, 3.874, 15.737], [-0.134, 0.345, 15.764], [-7.298, 7.531, 15.81], [1.337, 5.392, 16.77], [-6.671, 4.614, 16.722], [-10.168, 8.324, 16.795], [-0.831, 3.215, 16.766], [-4.45, 6.816, 16.752], [-8.04, 10.498, 16.709], [-0.473, 7.198, 18.504], [-8.441, 6.447, 18.509], [1.01, 1.392, 18.518], [-2.636, 5.022, 18.506], [-6.239, 8.67, 18.493], [3.179, 3.567, 18.51], [-1.907, 2.12, 19.575], [-5.546, 5.761, 19.587], [-9.138, 9.372, 19.535], [0.273, 4.298, 19.583], [-3.375, 7.92, 19.621], [-6.97, 11.557, 19.532], [-3.72, 3.952, 21.343], [-7.344, 7.532, 21.376], [2.087, 2.496, 21.308], [-1.54, 6.125, 21.347], [-5.162, 9.734, 21.387], [-0.094, 0.304, 21.319]]}, "structure_relaxed_in_r2scan": {"lattice_angstrom": [[4.358, 4.358, 0.0], [-13.075, 8.716, 0.0], [-0.909, 4.164, 37.831]], "species": ["Hf", "Hf", "Hf", "Hf", "Hf", "Hf", "Hf", "Hf", "Hf", "Hf", "Hf", "Hf", "Al", "Sb", "Sb", "Sb", "Hf", "Hf", "Sb", "Sb", "Al", "Al", "Al", "Al", "Al", "Sb", "Sb", "Sb", "Sb", "Sb", "Ga", "Ga", "Ga", "Ga", "Ga", "Sb", "Sb", "Sb", "Sb", "Sb", "Al", "Al", "Al", "Al", "Al", "Sb", "Sb", "Sb", "Sb", "Sb", "Ga", "Ga", "Ga", "Ga", "Ga", "Sb", "Sb", "Sb", "Sb", "Sb", "Al", "Al", "Al", "Al", "Al", "Sb", "Sb", "Sb", "Sb", "Sb", "Ga", "Ga", "Ga", "Ga", "Ga", "Sb", "Sb", "Sb", "Sb", "Sb", "Al", "Al", "Al", "Al", "Al", "Sb", "Sb", "Sb", "Sb", "Sb", "Ga", "Ga", "Ga", "Sb", "Ga", "Sb", "Sb", "Ga", "Hf", "Hf", "Sb", "Hf", "Sb", "Hf", "Hf", "Hf", "Hf", "Hf", "Hf", "Ga", "Hf", "Hf", "Hf", "Hf", "Hf", "Hf", "Hf", "Hf", "Hf", "Hf", "Hf", "Hf", "Hf", "Hf", "Hf", "Hf", "Hf", "Hf", "Hf", "Hf", "Hf", "Hf", "Hf", "Hf", "Hf", "Hf", "Hf", "Hf", "Hf", "Hf"], "cartesian_positions_angstrom": [[-4.973, 8.5, -15.642], [-7.148, 6.3, -15.611], [-10.771, 9.933, -15.344], [-1.335, 4.886, -15.389], [-8.66, 12.117, -15.437], [-3.57, 2.744, -15.336], [0.423, 3.051, -13.83], [2.587, 5.235, -13.801], [-8.912, 8.11, -13.792], [-6.729, 10.374, -13.781], [-3.294, 6.631, -13.705], [-5.543, 4.441, -13.423], [-6.056, 7.315, -13.119], [-4.009, 9.519, -12.942], [-12.018, 8.93, -12.771], [-2.534, 3.95, -12.719], [-0.22, 5.954, -12.469], [-9.492, 10.892, -12.392], [1.585, 3.911, -11.29], [-7.411, 8.866, -11.345], [-2.053, 7.575, -10.902], [-6.118, 11.39, -10.999], [-6.179, 5.932, -10.752], [-1.951, 2.048, -10.809], [-10.924, 9.663, -10.15], [0.054, 6.593, -9.364], [-8.58, 11.041, -9.35], [-4.098, 6.681, -9.294], [-8.476, 6.438, -9.248], [0.0, 2.134, -9.029], [-8.677, 8.714, -7.793], [-4.304, 4.451, -7.764], [-4.373, 8.722, -7.645], [-0.048, -0.057, -7.592], [-0.001, 4.455, -7.691], [-10.896, 8.716, -6.152], [-6.537, 4.358, -6.152], [-6.537, 8.716, -6.152], [2.179, 4.358, -6.152], [-2.179, 4.358, -6.152], [-6.537, 10.896, -4.608], [-2.179, 6.537, -4.608], [-6.537, 6.537, -4.608], [-10.896, 10.896, -4.608], [-2.179, 2.179, -4.608], [-8.716, 6.537, -3.064], [0.0, 6.537, -3.064], [-4.358, 6.537, -3.064], [-8.716, 10.896, -3.064], [0.0, 2.179, -3.064], [-8.716, 8.716, -1.532], [-4.358, 4.358, -1.532], [-4.358, 8.716, -1.532], [0.0, 0.0, -1.532], [0.0, 4.358, -1.532], [-10.896, 8.716, 0.0], [-6.537, 4.358, 0.0], [-6.537, 8.716, 0.0], [2.179, 4.358, 0.0], [-2.179, 4.358, 0.0], [-6.537, 10.896, 1.544], [-2.179, 6.537, 1.544], [-6.537, 6.537, 1.544], [-10.896, 10.896, 1.544], [-2.179, 2.179, 1.544], [-8.716, 6.537, 3.088], [0.0, 6.537, 3.088], [-4.358, 6.537, 3.088], [-8.716, 10.896, 3.088], [0.0, 2.179, 3.088], [-8.716, 8.716, 4.62], [-4.358, 4.358, 4.62], [-4.358, 8.716, 4.62], [0.0, 0.0, 4.62], [0.0, 4.358, 4.62], [-10.896, 8.716, 6.152], [-6.537, 4.358, 6.152], [-6.537, 8.716, 6.152], [2.179, 4.358, 6.152], [-2.179, 4.358, 6.152], [-6.44, 10.885, 7.685], [-2.175, 6.592, 7.692], [-6.558, 6.497, 7.69], [-10.855, 10.903, 7.67], [-2.242, 2.16, 7.757], [0.044, 2.14, 9.176], [-4.364, 6.4, 9.211], [-8.654, 10.843, 9.206], [-8.689, 6.707, 9.277], [-0.069, 6.651, 9.409], [-2.865, 4.395, 10.325], [-4.618, 8.66, 10.464], [-12.953, 8.692, 10.668], [-9.92, 9.127, 11.337], [-0.72, 3.471, 11.421], [1.714, 5.092, 11.57], [-6.576, 4.556, 11.558], [-7.257, 10.83, 11.988], [-8.788, 6.448, 12.335], [-0.438, 6.964, 12.529], [-6.222, 8.297, 12.952], [0.97, 1.358, 13.101], [-2.876, 4.963, 13.12], [-9.661, 12.068, 13.17], [0.273, 4.252, 14.02], [-3.527, 7.775, 14.059], [-1.92, 2.084, 14.076], [-8.882, 9.226, 14.012], [-5.772, 5.588, 14.088], [-6.949, 11.862, 14.314], [-5.227, 9.928, 15.454], [-1.505, 6.138, 15.674], [2.081, 2.506, 15.796], [-3.761, 3.927, 15.78], [-0.141, 0.352, 15.824], [-7.267, 7.557, 15.899], [1.342, 5.399, 16.811], [-6.706, 4.616, 16.78], [-10.185, 8.35, 16.773], [-0.853, 3.22, 16.803], [-4.452, 6.814, 16.817], [-8.04, 10.501, 16.693], [-0.474, 7.215, 18.549], [-8.431, 6.462, 18.576], [0.999, 1.41, 18.569], [-2.631, 5.026, 18.548], [-6.231, 8.697, 18.563], [3.17, 3.585, 18.562], [-1.919, 2.119, 19.591], [-5.543, 5.76, 19.573], [-9.132, 9.391, 19.487], [0.26, 4.311, 19.579], [-3.369, 7.918, 19.606], [-6.982, 11.587, 19.482], [-3.735, 3.948, 21.33], [-7.323, 7.556, 21.354], [2.074, 2.528, 21.302], [-1.561, 6.131, 21.337], [-5.15, 9.765, 21.348], [-0.089, 0.3, 21.336]]}}], "notes_on_the_results": {"notes": ["in cells 1 and 3 the two interfaces together are rich in the semiconductor's anions, as the search could choose among a face's endings and add atoms; a real contact with fewer to draw on could have another barrier", "in all of its cells the two crystals have mixed, so the interface isn't abrupt: the barrier there is that of the mixed layer found, and not of the contact's own crystal and face, and the interface energy includes the heat of that reaction, as far as this thin cell and short search let it go", "the search could add or remove atoms at the chemical potentials given, as if from a reservoir, and the interface energy includes what that gained; had the two crystals been their only source, with pure elements left over or the alloy's proportions shifted, the same cells would give 0.22 J/m², or less if those elements reacted in turn", "along (001) this ordered alloy is a stack of pure planes, and the search tried only three of each face's four endings, so which parent compound's layer meets the contact, and a surplus of up to a plane, may come from that limit or from only a slight preference"]}, "run_times": ["structure search with the learned potential PET-MAD, 5 runs (89 to 192 atoms): 404 to 700 s each on 16 vCPUs (Intel Xeon).", "r²SCAN relaxation of a contact's cell in our DFT code, 3 runs (89 to 140 atoms): 232 to 513 s each on 16 vCPUs (AMD EPYC, Intel Xeon).", "r²SCAN single point of a contact's cell in our DFT code (89 atoms): 203 s on 16 vCPUs (Intel Xeon).", "r²SCAN single point of the bulk semiconductor in our DFT code (4 atoms): 7 s on 16 vCPUs (Intel Xeon).", "r²SCAN single points of the bulk references in our DFT code, 3 runs (2 to 4 atoms): 5 to 8 s each on 8 vCPUs (AMD EPYC).", "r²SCAN single points of the bulk references in our DFT code, 2 runs (1 to 2 atoms): 5 to 6 s each on 16 vCPUs (AMD EPYC).", "r²SCAN relaxation of a contact's cell in our DFT code (177 atoms): 751 s on 32 vCPUs (Intel Xeon).", "r²SCAN single point of a contact's cell in our DFT code, 3 runs (139 to 177 atoms): 165 to 521 s each on 32 vCPUs (AMD EPYC, Intel Xeon)."]}